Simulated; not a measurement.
{"formula": "MnCo2Pt9", "space_group": "P4/mmm", "property": "plasma frequency and Fermi velocity", "method": {"name": "r²SCAN", "program": "The DFT code and BoltzTraP2 26.3.1", "known_error": "In our tests on 28 metals, its plasma frequencies missed the measured ones by 13% in the median and were mostly too high, most of all in the magnets Fe and FeSn, at 1.7 and 2.6 times the measured."}, "notes": ["BoltzTraP2 interpolated the bands from 5066 irreducible k-points. The sums over the Fermi surface are at 300 K, without spin–orbit coupling. The plasma frequency is Drude's, unscreened. All electrons are taken to have one mean free path λ, which isn't calculated. Correlations that make electrons heavier are left out.", "These are the figures of the magnetic order that is given, and can change much with that order.", "The remaining notes are on the crystal's structure and ground state.", "r²SCAN can give a metal moments that are too large, or that the real one lacks, and can choose the wrong order."], "structure": {"cell": {"a": 3.882, "c": 11.671}, "sites": [["Mn", "1a", 0, 0, 0], ["Co", "2g", 0, 0, 0.3351], ["Pt", "1c", 0.5, 0.5, 0], ["Pt", "2e", 0, 0.5, 0.5], ["Pt", "2h", 0.5, 0.5, 0.3346], ["Pt", "4i", 0, 0.5, 0.1695]], "relaxed_in": "r²SCAN", "starting_structure": "a calculated one from the Alexandria database"}, "values": {"plasma_frequency_eV": 5.43, "rms_fermi_velocity_1e5_m_per_s": 4.66, "resistivity_times_mean_free_path_1e-16_ohm_m2": 8.8, "lowest_plasma_frequency_eV": 5.01, "highest_plasma_frequency_eV": 5.63, "resistivity_times_mean_free_path_along_best_axis_1e-16_ohm_m2": 8.21, "resistivity_times_mean_free_path_along_worst_axis_1e-16_ohm_m2": 10.3, "spin_polarisation_of_current_percent": 16}, "ground_state": {"method": "r²SCAN", "program": "dft", "energy_above_hull_meV_per_atom": 0, "magnetic_order": "ferromagnetic"}, "notes_on_the_results": {"notes": ["The plasma frequency is 5.63 eV in the ab plane and 5.01 along c, with a root mean square of 5.43.", "The resistivity times λ is 8.21 × 10⁻¹⁶ Ω m² in the ab plane and 10.3 along c, with a harmonic mean of 8.80.", "The mean plasma frequency is 4.14 eV for the majority spin and 3.52 eV for the minority spin, which add in squares. In these sums the two spins have 0.39 and 0.37 states per eV and atom, with root-mean-square velocities of 4.94 and 4.33 × 10⁵ m/s. With one relaxation time, the current's spin polarisation is 16%, in favour of the majority spin."]}, "run_times": {"this_property": ["r²SCAN single point with band energies, 33 runs (12 atoms, 648 k-points, spin-polarised): from 21 s (bands at 254 k-points) to 95 s (bands at 320 k-points) on 16 vCPUs, summing to 21 min.", "BoltzTraP2, band interpolation and Boltzmann transport, 5 runs (12 atoms): from 14 s (21 bands, 56 irreducible k-points) to 62 s (22 bands, 1,836 irreducible k-points) on 4 vCPUs (AMD EPYC), summing to 2.3 min.", "BoltzTraP2, band interpolation and Boltzmann transport (12 atoms, 24 bands, 5,066 irreducible k-points): 2.3 min on 32 vCPUs (Intel Xeon).", "Together these used 6.9 vCPU-hours."]}}